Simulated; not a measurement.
{"formula": "LaRh4As3", "space_group": "P4/mmm", "property": "plasma frequency and Fermi velocity", "method": {"name": "r²SCAN", "program": "The DFT code and BoltzTraP2 26.3.1", "known_error": "In our tests on 28 metals, its plasma frequencies missed the measured ones by 13% in the median and were mostly too high, most of all in the magnets Fe and FeSn, at 1.7 and 2.6 times the measured."}, "notes": ["BoltzTraP2 interpolated the bands from 360 irreducible k-points. The sums over the Fermi surface are at 300 K, without spin–orbit coupling. The plasma frequency is Drude's, unscreened. All electrons are taken to have one mean free path λ, which isn't calculated. Correlations that make electrons heavier are left out."], "structure": {"cell": {"a": 4.048, "c": 8.705}, "sites": [["La", "1a", 0, 0, 0], ["Rh", "4i", 0, 0.5, 0.3345], ["As", "1b", 0, 0, 0.5], ["As", "2h", 0.5, 0.5, 0.1803]], "relaxed_in": "r²SCAN", "starting_structure": "a calculated one from the Alexandria database"}, "values": {"plasma_frequency_eV": 3.32, "rms_fermi_velocity_1e5_m_per_s": 4.09, "resistivity_times_mean_free_path_1e-16_ohm_m2": 19.5, "lowest_plasma_frequency_eV": 3.06, "highest_plasma_frequency_eV": 3.44, "resistivity_times_mean_free_path_along_best_axis_1e-16_ohm_m2": 18.1, "resistivity_times_mean_free_path_along_worst_axis_1e-16_ohm_m2": 22.8}, "ground_state": {"method": "r²SCAN", "program": "dft", "energy_above_hull_meV_per_atom": 49, "magnetic_order": "none"}, "notes_on_the_results": {"notes": ["The plasma frequency is 3.44 eV in the ab plane and 3.06 along c, with a root mean square of 3.32. On their own k-mesh, these sums have 0.45 states per eV and atom at the Fermi level.", "The resistivity times λ is 18.1 × 10⁻¹⁶ Ω m² in the ab plane and 22.8 along c, with a harmonic mean of 19.5."]}, "run_times": {"this_property": ["r²SCAN single point with band energies, 2 runs (8 atoms, 294 k-points): 15 s (bands at 65 k-points) and 17 s (bands at 147 k-points) on 4 vCPUs (AMD EPYC).", "r²SCAN single point with band energies, 3 runs (8 atoms, 294 k-points): from 10 s (bands at 360 k-points) to 14 s (bands at 320 k-points) on 16 vCPUs (AMD EPYC), summing to 35 s.", "BoltzTraP2, band interpolation and Boltzmann transport, 3 runs (8 atoms, 6 bands): from 3 s (65 irreducible k-points) to 5 s (360 irreducible k-points) on 4 vCPUs (AMD EPYC), summing to 11 s.", "Together these used 12 vCPU-minutes."]}}